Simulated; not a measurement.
{"formula": "Ca4Pt3Ag", "space_group": "R-3m", "property": "plasma frequency and Fermi velocity", "method": {"name": "r²SCAN", "program": "The DFT code and BoltzTraP2 26.3.1", "known_error": "In our tests on 28 metals, its plasma frequencies missed the measured ones by 13% in the median and were mostly too high, most of all in the magnets Fe and FeSn, at 1.7 and 2.6 times the measured."}, "notes": ["BoltzTraP2 interpolated the bands from 826 irreducible k-points. The sums over the Fermi surface are at 300 K, without spin–orbit coupling. The plasma frequency is Drude's, unscreened. All electrons are taken to have one mean free path λ, which isn't calculated. Correlations that make electrons heavier are left out."], "structure": {"cell": {"a": 4.966, "c": 24.363}, "sites": [["Ca", "6c", 0, 0, 0.1211], ["Ca", "6c", 0, 0, 0.3712], ["Pt", "3a", 0, 0, 0], ["Pt", "6c", 0, 0, 0.2465], ["Ag", "3b", 0, 0, 0.5]], "relaxed_in": "r²SCAN", "starting_structure": "a calculated one from the Alexandria database"}, "values": {"plasma_frequency_eV": 4.49, "rms_fermi_velocity_1e5_m_per_s": 8.9, "resistivity_times_mean_free_path_1e-16_ohm_m2": 22.3}, "ground_state": {"method": "r²SCAN", "program": "dft", "energy_above_hull_meV_per_atom": 30, "magnetic_order": "none"}, "notes_on_the_results": {"notes": ["On their own k-mesh, these sums have 0.21 states per eV and atom at the Fermi level.", "The resistivity times λ is 22.4 × 10⁻¹⁶ Ω m² in the ab plane and 22.1 along c, with a harmonic mean of 22.3."]}, "run_times": {"this_property": ["r²SCAN single point with band energies, 2 runs (8 atoms, 256 k-points): 20 s (bands at 58 k-points) and 31 s (bands at 132 k-points) on 4 vCPUs (Intel Xeon).", "r²SCAN single point with band energies, 5 runs (8 atoms, 256 k-points): from 10 s (bands at 320 k-points) to 23 s (bands at 826 k-points) on 16 vCPUs (Intel Xeon), summing to 74 s.", "BoltzTraP2, band interpolation and Boltzmann transport, 4 runs (8 atoms, 4 bands): from 7 s (58 irreducible k-points) to 11 s (826 irreducible k-points) on 4 vCPUs (AMD EPYC), summing to 33 s.", "Together these used 25 vCPU-minutes."]}}